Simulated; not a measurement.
{"formula": "Cs2BaPaSe4", "space_group": "P2/m", "property": "magnetic ordering temperature, exchange couplings and magnons", "method": {"name": "r²SCAN+rVV10 fit to collinear orders' energies, with a classical Monte Carlo", "program": "The DFT code and UppASD 6.0.2", "known_error": "Our tests had too few crystals with such spins to give its error."}, "notes": ["These values belong to the calculated collinear order, which may well not be the real one, and another order would have others.", "The couplings are from the energies of collinear orders, with the relaxed crystal held. 14 runs were made, in cells of up to 32 atoms. The k-meshes have 24 to 48 points.", "The Curie–Weiss temperature is much rougher than an ordering temperature, and can have the wrong sign where couplings compete.", "With the same couplings, quantum spins S would have mean-field and Curie–Weiss temperatures (S + 1)/S times as large as these classical ones.", "The remaining notes are on the crystal's structure and ground state.", "Few compounds of Pa have been made, so a missing competing phase is likelier than usual.", "A partly filled 5f shell has several states in r²SCAN, and a calculation can end in one that is up to 0.1 eV per atom above the lowest, with another gap and another ranking of the magnetic orders.", "r²SCAN puts the filled 5f levels of protactinium too high and the empty ones too low, so the real gap may be much wider than r²SCAN's.", "With spin–orbit coupling a gap in r²SCAN+rVV10 is usually too narrow, so it needn't be nearer the real one than the gap without.", "r²SCAN+rVV10 can choose the wrong magnetic order, or give one to a crystal that really has none."], "caution": "Some of these results are doubtful; see the notes after them.", "values": {"neel_temperature_K": null}, "structure": {"cell": {"a": 7.944, "b": 4.472, "c": 8.675, "beta": 107.16}, "sites": [["Cs", "1a", 0, 0, 0], ["Cs", "1e", 0.5, 0.5, 0], ["Ba", "1f", 0, 0.5, 0.5], ["Pa", "1g", 0.5, 0, 0.5], ["Se", "2m", 0.2698, 0, 0.696], ["Se", "2n", 0.2969, 0.5, 0.3107]], "relaxed_in": "r²SCAN+rVV10", "starting_structure": "a calculated one from the Alexandria database"}, "ground_state": {"method": "r²SCAN+rVV10", "program": "dft", "energy_above_hull_meV_per_atom": 0, "magnetic_order": "antiferromagnetic", "kind_of_order_is_decided_in_this_method": false}, "notes_on_the_results": {"notes": ["Because of the f moments of Pa, none of the figures below is given as a value.", "They are fitted to E = −Σ J e·e over pairs of unit vectors, so a positive J favours parallel spins. There are 4 couplings, out to 8.9 Å, which take in those of longer bonds. Of the couplings, 1 is too small to tell from none, and taken as none. The fit misses the energies by 0.06 meV per spin, where those energies span 1.1 meV per spin. So large a misfit could hide weak couplings that matter, so the results are rough. The spins are Pa 1.0 μB, by the orders' net moments. Spin–orbit coupling is left out, and the functional describes the f moments of Pa badly, so what follows may be far from the truth.", "The chief couplings in meV, each with the first atom's number of such neighbours and how their spins lie: Pa–Pa −0.44 (2 at 4.47 Å, opposed), +0.13 (2 at 7.94 Å, parallel), −0.09 (2 at 8.94 Å, parallel).", "All of one atom's couplings add up to: Pa +0.97 meV. In such a sum each counts as positive where it favours this order. In the model, parallel spins lie 0.87 meV per spin above this order, with the structure held.", "In the model this order is stable against every small turn, so no spiral, canting or other order lies lower.", "In a classical Monte Carlo (UppASD) it orders at 1.00 K, against 3.7 K in mean field. In one direction its order has next to no stiffness, since its layers or chains are hardly coupled or since couplings cancel, and a lone layer or chain of such spins never quite orders. So the Monte Carlo's figure is only an estimate: the temperature at which the order spreads across the finite sample that was simulated, or across one of its layers. Whether and where the real crystal orders would depend on its anisotropy and on quantum fluctuations, which are left out. The Curie–Weiss temperature is −3.0 K for these classical spins.", "Magnons, by UppASD's linear spin-wave theory without anisotropy: their band is 2.2 meV wide, and long waves travel at 1.2 km/s in the fastest direction. The long waves' speed in the slowest direction couldn't be settled.", "The remaining notes are on the crystal's structure and ground state.", "The ground state's moments on protactinium are the spins alone, without the orbital moments that spin–orbit coupling brings. The real moments on protactinium, and their order, may be quite different, or they may vanish.", "The magnetic order is undecided, since the lowest states are too close to rank with confidence.", "The gap depends on the order: in r²SCAN+rVV10 and on the same k-points, another state, with a net moment of 1.0 μB per formula unit, has a gap that is 0.13 eV narrower."]}, "run_times": {"this_property": ["r²SCAN+rVV10 single point, 14 runs (spin-polarised): from 45 s (16 atoms, 48 k-points) to 4.3 min (32 atoms, 24 k-points) on 16 vCPUs (Intel Xeon), summing to 25 min.", "UppASD, classical Heisenberg Monte Carlo temperature scan with the model's ground state and spin waves (2 spins and 6 couplings per cell, supercells of some thousands of spins): 18 s on 16 vCPUs (AMD EPYC).", "Together these used 6.8 vCPU-hours."]}}